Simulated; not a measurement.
{"formula": "Fe5Co3", "space_group": "Cmmm", "property": "orbital make-up of the electronic states", "method": {"name": "r²SCAN, with Löwdin's projections of the states", "program": "our DFT code", "known_error": "In our tests on 61 crystals, our DFT code and VASP agreed within 0.05 eV on a centre and 1 point on a share nine times in ten, but another choice of orbitals often changes a share by 10 to 60% of itself, and typically moves a centre by 0.1 eV, or by 0.3 for an early metal's d and 0.7 for a metal's p."}, "notes": ["Our DFT code projects the states on free atoms' orbitals, made orthogonal by Löwdin's method, and our own script averages over energy, so counts and shares are approximate.", "A shell's centre is the mean energy of the middle 80% of its filled states, over all its element's atoms, and its marks are the means around their 10% and 90% points. Its count includes its share of the bonds, so a formally empty shell has one too.", "Energies are from the Fermi level, and states are counted down to −12 eV. A shell may have gaps between its marks, so its centre is a mean and needn't be a level. Weight in a distant band can pull a mark far out, and the centre too.", "Densities of states are of both spins, and are converged to about 5%, except beside narrow peaks and in dips. Those at the Fermi level are averaged over about 0.1 eV, so beside a steep edge they take in its tail.", "The rest of the states lies in shells that aren't named, such as most elements' outer s, or in no orbital, as between the atoms. Most metals' empty p shells aren't projected on, so their neighbours' counts and shares take in part of that weight.", "The remaining notes are on the crystal's structure and ground state.", "r²SCAN can give a metal moments that are too large, or that the real one lacks, and can choose the wrong order."], "structure": {"cell": {"a": 5.671, "b": 8.023, "c": 4.01}, "sites": [["Fe", "2a", 0, 0, 0], ["Fe", "4e", 0.25, 0.25, 0], ["Fe", "4h", 0.2509, 0, 0.5], ["Co", "2b", 0.5, 0, 0], ["Co", "4j", 0, 0.2501, 0.5]], "relaxed_in": "r²SCAN", "starting_structure": "a calculated one from the Alexandria database"}, "values": {"filled_shells": {"Fe 3d": {"electrons_per_atom": 6.7, "centre_eV": -2.84, "lower_mark_eV": -5.0, "upper_mark_eV": -1.1}, "Co 3d": {"electrons_per_atom": 7.8, "centre_eV": -2.65, "lower_mark_eV": -4.7, "upper_mark_eV": -1.2}}, "states_at_the_fermi_level_per_eV_per_atom": 0.27, "mean_states_per_eV_per_atom_in_ranges_from_the_fermi_level": {"−1.5 to 0 eV": 0.95, "−0.3 to 0 eV": 0.39, "0 to 0.3 eV": 0.19, "0 to 1.5 eV": 0.68}, "shares_at_the_fermi_level_percent": {"Fe 3d": 47, "Co 3d": 25, "the rest": 28}, "states_at_the_fermi_level_per_eV_per_atom_of_its_element": {"Fe 3d": 0.2, "Co 3d": 0.18}}, "ground_state": {"method": "r²SCAN", "program": "our DFT code", "energy_above_hull_meV_per_atom": 0, "magnetic_order": "ferromagnetic"}, "notes_on_the_results": {"notes": ["Within 1.5 eV of the Fermi level the density of states, per eV and atom and averaged over about 0.1 eV, is highest (2.04) at −1.35 eV. Within 1.5 eV of the Fermi level it is lowest (0.19) at +0.15 eV."]}, "run_times": {"this_property": ["Our DFT code, r²SCAN single point with density of states (8 atoms, 576 k-points, 3,136-point k-mesh for the density of states, spin-polarised): 45 s on 16 vCPUs (AMD EPYC)."]}}